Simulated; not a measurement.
{"formula": "Zn3MnSe4", "space_group": "P-43m", "property": "lattice thermal conductivity", "of": {"temperature_K": 600}, "method": {"name": "the phonons' Boltzmann equation with three-phonon, four-phonon and isotope scattering but none by spins, and wave-like tunnelling between branches, on forces from r²SCAN", "program": "The DFT code, phono3py 4.13 and FourPhonon 1.3, with our own scripts for the force constants", "known_error": "In our test of r²SCAN near 300 K on 44 crystals that are bonded in three dimensions, it lay typically 13% above single crystals' measured values and 50% above polycrystals', and one in ten was off by a factor of 2. None of those was a metal or a magnet, or held hydrogen."}, "notes": ["The crystal is taken as perfectly ordered, and any mixing of its elements on one kind of site, as in a solid solution, would usually lower the conductivity, and greatly if their masses differ widely.", "The conductivity is a mean over directions, for the perfect lattice as it is at 0 K, whether or not that survives to this temperature.", "The force constants were fitted to the forces in 40 randomly displaced supercells, with Born charges found by perturbation theory with PBEsol+U, on the crystal as relaxed in that, with a U of 3.9 eV on Mn.", "The strongest bonds set the cubic forces' share, which says little of a loosely held atom.", "The carriers' medians are weighted by the heat that each mode carries, and that of the free path needn't be the product of the other two. These medians follow whichever modes still carry the heat, so more scattering can raise them.", "Branches are counted from the lowest at each wavevector.", "The phonons' mesh has 1,331 wavevectors, and a listed mode's share of the heat is that of all its equivalent wavevectors together. The modes nearest Γ also stand for the longer waves that the mesh misses, so their shares, and those of the lowest frequencies, depend on the mesh. The four-phonon rates are sampled at random, so the lifetime and share of a mode that is scattered mostly that way can be far off.", "Tunnelling between branches is in the conductivity, and is left out of the shares of the heat and of the medians.", "The heat capacity and the diffusivity too are the vibrations' alone.", "Wavevectors q are in the reciprocal axes of the conventional cell.", "The remaining notes are on the crystal's structure and ground state.", "r²SCAN can choose the wrong magnetic order, or give one to a crystal that really has none."], "caution": "The crystal's structure or ground state is in some doubt; see the notes after the results.", "values": {"conductivity_W_per_m_K": 5.5, "isotopically_pure_conductivity_W_per_m_K": 5.5, "conductivity_in_100_nm_grains_W_per_m_K": 3.3, "frequency_below_which_heat_is_carried_in_100_nm_grains_cm-1": {"50%": 54, "90%": 118}, "percent_of_heat_by_the_lowest_three_branches_in_100_nm_grains": 59, "lattice_thermal_diffusivity_mm2_per_s": 3.1, "isochoric_heat_capacity_MJ_per_m3_K": 1.75, "heat_carriers": {"median_free_path_nm": 68, "median_speed_km_per_s": 2.3, "median_lifetime_ps": 23, "percent_of_heat_capacity_that_carries_half_the_heat": 1.1}, "frequency_below_which_heat_is_carried_cm-1": {"50%": 40, "90%": 98}, "percent_of_heat_by_frequency_cm-1": {"0 to 20": 12, "20 to 40": 37, "40 to 60": 23, "60 to 80": 11, "80 to 100": 7, "100 to 120": 4, "120 to 140": 2, "over 140": 4}, "percent_of_heat_by_branch": {"1": 28, "2": 23, "3": 24, "4": 1, "5": 2, "6": 3, "7 to 24": 20}, "modes_that_carry_the_most_heat": [{"branch": 3, "at": "q = (1/11, 1/11, 0)", "equivalent_wavevectors": 12, "frequency_cm-1": 33, "speed_km_per_s": 4.3, "lifetime_ps": 69, "percent_of_heat": 7.5}, {"branch": 3, "at": "q = (1/11, 0, 0)", "equivalent_wavevectors": 6, "frequency_cm-1": 21, "speed_km_per_s": 4.0, "lifetime_ps": 100, "percent_of_heat": 5.8}, {"branch": 2, "at": "q = (1/11, 0, 0)", "equivalent_wavevectors": 6, "frequency_cm-1": 13, "speed_km_per_s": 2.5, "lifetime_ps": 170, "percent_of_heat": 3.6}, {"branch": 1, "at": "q = (1/11, 0, 0)", "equivalent_wavevectors": 6, "frequency_cm-1": 13, "speed_km_per_s": 2.5, "lifetime_ps": 170, "percent_of_heat": 3.6}, {"branch": 1, "at": "q = (2/11, 1/11, 0)", "equivalent_wavevectors": 24, "frequency_cm-1": 24, "speed_km_per_s": 2.3, "lifetime_ps": 63, "percent_of_heat": 3.2}, {"branch": 3, "at": "q = (2/11, 1/11, 0)", "equivalent_wavevectors": 24, "frequency_cm-1": 50, "speed_km_per_s": 4.0, "lifetime_ps": 21, "percent_of_heat": 3.2}, {"branch": 1, "at": "q = (1/11, 1/11, 0)", "equivalent_wavevectors": 12, "frequency_cm-1": 13, "speed_km_per_s": 1.7, "lifetime_ps": 140, "percent_of_heat": 2.5}, {"branch": 1, "at": "q = (3/11, 2/11, 1/11)", "equivalent_wavevectors": 48, "frequency_cm-1": 36, "speed_km_per_s": 1.8, "lifetime_ps": 37, "percent_of_heat": 2.1}], "heat_capacity_weighted_anharmonic_linewidth_percent_of_frequency": 2.9, "that_linewidth_without_four_phonon_scattering_percent": 1.3, "cubic_forces_at_classical_thermal_displacements_percent_of_harmonic": 30, "four_phonon_percent_of_heat_carrying_phonons_scattering": 27, "tunnelling_percent_of_conductivity": 4}, "structure": {"cell": {"a": 5.719}, "sites": [["Zn", "3c", 0, 0.5, 0.5], ["Mn", "1a", 0, 0, 0], ["Se", "4e", 0.2545, 0.2545, 0.2545]], "relaxed_in": "r²SCAN", "starting_structure": "a calculated one, made by putting other elements into a structure from the Materials Project or the Crystallography Open Database and relaxing it with the learned potential PET-OMat"}, "ground_state": {"method": "r²SCAN", "program": "dft", "energy_above_hull_meV_per_atom": 13, "magnetic_order": "antiferromagnetic"}, "notes_on_the_results": {"notes": ["The forces are those of the antiferromagnetic state that was calculated, at 0 K. Its spins then have less symmetry than the crystal, so the fit averages the force constants over their domains, and misses the harmonic forces by 0.9%. Heat that the spins carry is left out, and so is their scattering of phonons. That scattering would lower the lattice's part, above all where the spins are disordered. In our test at 300 K, MnF₂, MnO and MnTe, and NiO and Fe₂O₃ with a U, came out at 0.7 to 1.4 times their measured conductivities, but Cr₂O₃ at 3.4 times.", "The conductivity would be 42% higher without four-phonon scattering, and 1% lower in the relaxation-time approximation.", "Our own correction for the longest sound waves, which phono3py's mesh samples poorly, gives 11% of the conductivity.", "The grains' walls are taken to scatter every phonon. The conductivity in grains includes 0.20 W/(m K) of tunnelling, which was calculated again with the walls' scattering added to the modes' widths.", "Tunnelling isn't calculated again for the mean values without four-phonon scattering and with one isotope of each element, but is held at 0.21 W/(m K).", "By the fitted force constants, the lowest optical mode at Γ is 70 cm⁻¹, with 63% of its kinetic energy on Zn and 37% on Se; and the lowest mode of the waves that double the cell, at R, is 51 cm⁻¹, with 52% of its kinetic energy on Zn and 48% on Se. A mode can be low because its atoms are heavy, so these shares needn't show which atom is held most loosely.", "A separate calculation of its harmonic spectrum, by frozen waves, found no imaginary mode at its own wavevectors.", "The remaining notes are on the crystal's structure and ground state.", "Without a U, the gap in r²SCAN of a compound with moments on an open d shell can be several times too narrow."]}, "run_times": {"this_property": ["Drawing of randomly displaced supercells: 1 s on 4 vCPUs (AMD EPYC).", "r²SCAN single point, 44 runs (spin-polarised): from 13 s (48 atoms, 6 k-points) to 4.6 min (80 atoms, 12 k-points) on 16 vCPUs, summing to 48 min.", "PBEsol+U single point, 2 runs (16 atoms, spin-polarised): 19 s (24 k-points) and 58 s (175 k-points) on 4 vCPUs (Intel Xeon).", "PBEsol+U relaxation (16 atoms, 24 k-points, spin-polarised, 5 steps): 34 s on 4 vCPUs (Intel Xeon).", "PBEsol+U single point with band energies (16 atoms, 175 k-points, bands at 38 k-points, spin-polarised): 39 s on 16 vCPUs (Intel Xeon).", "PBEsol+U single point with band energies (16 atoms, 175 k-points, bands at 3 k-points, spin-polarised): 52 s on 4 vCPUs (Intel Xeon).", "PBEsol+U DFPT permittivity and Born charges with their ground state (16 atoms, 72 k-points, 288-point k-mesh for the density and further k-points of its own for the field's response, spin-polarised): 79 s on 32 vCPUs (Intel Xeon).", "phono3py and FourPhonon, phonon Boltzmann transport with three-phonon scattering and randomly sampled four-phonon processes, after a fit of force constants to given forces (8 atoms, 1,331 three-phonon q-points): 62 s on 16 vCPUs (Intel Xeon).", "Together these used 14 vCPU-hours."]}}